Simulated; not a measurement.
{"formula": "Cs3PO4", "space_group": "Pnma", "property": "electric field gradients and quadrupole couplings", "method": {"name": "r²SCAN", "program": "dft", "known_error": "In our tests on 74 crystals, 83 quadrupole couplings of various elements lay typically 10% from the measured ones, and within 25% four times in five, though small ones can be far off."}, "notes": ["The gradients are for atoms at rest. Vzz is the tensor's principal value of largest size. A coupling is the size of eQVzz/h, for the isotope's tabulated quadrupole moment Q (Stone, IAEA, INDC(NDS)-0833, 2021). A site's number counts its element's sites in the structure's order.", "The remaining notes are on the crystal's structure and ground state.", "The gap in r²SCAN is typically 20 to 30% too narrow, by our tests."], "caution": "Some of these results are doubtful; see the notes after them.", "structure": {"cell": {"a": 12.239, "b": 8.933, "c": 6.478}, "sites": [["Cs", "4c", 0.0762, 0.25, 0.1404], ["Cs", "8d", 0.1452, 0.0081, 0.6824], ["P", "4c", 0.3877, 0.25, 0.7737], ["O", "4c", 0.2781, 0.25, 0.8956], ["O", "4c", 0.4837, 0.25, 0.9319], ["O", "8d", 0.1053, 0.6069, 0.1382]], "relaxed_in": "r²SCAN", "starting_structure": "a calculated one from the Materials Project"}, "values": {"sites": {"Cs1": {"Vzz_1e21_V_per_m2": 5.93, "asymmetry": 0.48, "isotope": "133Cs", "quadrupole_coupling_size_MHz": 0.492, "highest_NQR_line_MHz": 0.103}, "Cs2": {"Vzz_1e21_V_per_m2": 9.04, "asymmetry": 0.6, "isotope": "133Cs", "quadrupole_coupling_size_MHz": 0.75, "highest_NQR_line_MHz": 0.155}, "P": {"Vzz_1e21_V_per_m2": -0.47, "asymmetry": 0.84}, "O1": {"Vzz_1e21_V_per_m2": 8.0, "asymmetry": 0.0, "Vzz_axis": "towards a neighbouring P", "isotope": "17O", "quadrupole_coupling_size_MHz": 4.95, "highest_NQR_line_MHz": 1.49}, "O2": {"Vzz_1e21_V_per_m2": 8.07, "asymmetry": 0.06, "Vzz_axis": "towards a neighbouring P", "isotope": "17O", "quadrupole_coupling_size_MHz": 4.99, "highest_NQR_line_MHz": 1.5}, "O3": {"Vzz_1e21_V_per_m2": 7.86, "asymmetry": 0.03, "Vzz_axis": "towards a neighbouring P", "isotope": "17O", "quadrupole_coupling_size_MHz": 4.87, "highest_NQR_line_MHz": 1.46}}}, "ground_state": {"method": "r²SCAN", "program": "dft", "energy_above_hull_meV_per_atom": 0, "magnetic_order": "none"}, "notes_on_the_results": {"notes": ["By Löwdin's projections, O1's p orbital along the axis of Vzz holds 1.54 electrons, and the two across it 1.75 each on average; O2's p orbital along the axis of Vzz holds 1.54 electrons, and the two across it 1.75 each on average; O3's p orbital along the axis of Vzz holds 1.55 electrons, and the two across it 1.75 each on average. These counts move charge from anions to cations, so they compare only between sites with like neighbours, and to about 0.03 electron. In our tests such counts followed large changes of a gradient, but not always those of about 10%.", "Where the asymmetry is near 1, Vzz's sign and axis say little."]}, "run_times": {"this_property": ["r²SCAN single point with electric field gradients (32 atoms, 60 k-points): 15 s on 16 vCPUs (AMD EPYC).", "r²SCAN single point (32 atoms, 60 k-points): 18 s on 16 vCPUs (AMD EPYC).", "Together these used 8.8 vCPU-minutes."]}}